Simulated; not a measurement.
{"formula": "CsSrFe2Br8", "space_group": "P-1", "property": "magnetic ground state among collinear orders", "method": {"name": "r²SCAN+U+rVV10 (U = 2.5 eV on Fe)", "program": "dft", "known_error": "On oxides and halides with a U in our tests, it told rightly whether a magnet has a net moment or is an antiferromagnet in 158 of 184, missed measured ordered moments by 0.3 μB on average, and gave an order to 10 of 11 that really have none. Its competing phases and elements may have used any of our builds. Put on one zero, their energies agreed within 0.13 meV per atom in nine of ten, but about one magnetic run in fifty ended in another state."}, "notes": ["The moments are spins alone, and a site's is that within a sphere whose radius is about 0.4 of its atom's shortest bond.", "A label such as Fe1 counts that element's sites, in the structure's order.", "In our tests on five chlorides and bromides, the gap in r²SCAN with a U was up to 1.5 eV too narrow.", "With a U, an order of the d orbitals can distort a crystal far more than it really does."], "caution": "Some of these results are doubtful; see the notes after them.", "structure": {"cell": {"a": 7.786, "b": 10.55, "c": 10.937, "alpha": 102.03, "beta": 93.01, "gamma": 91.72}, "sites": [["Cs", "1a", 0, 0, 0], ["Cs", "1f", 0.5, 0, 0.5], ["Sr", "1c", 0, 0.5, 0], ["Sr", "1h", 0.5, 0.5, 0.5], ["Fe", "2i", 0.0167, 0.7188, 0.4187], ["Fe", "2i", 0.4797, 0.272, 0.087], ["Br", "2i", 0.0025, 0.5115, 0.2878], ["Br", "2i", 0.0566, 0.901, 0.3342], ["Br", "2i", 0.2324, 0.266, 0.4625], ["Br", "2i", 0.2408, 0.2776, 0.9299], ["Br", "2i", 0.2524, 0.7266, 0.0231], ["Br", "2i", 0.2521, 0.7266, 0.57], ["Br", "2i", 0.436, 0.0871, 0.1823], ["Br", "2i", 0.4775, 0.4911, 0.2289]], "relaxed_in": "r²SCAN+U+rVV10 (U = 2.5 eV on Fe)", "starting_structure": "a calculated one from the Alexandria database"}, "values": {"magnetic_order": "antiferromagnetic", "kind_of_order_is_decided_in_this_method": false, "net_moment_μB_per_formula_unit": 0.0, "site_moments_μB": {"Fe1": [3.88, -3.88], "Fe2": [3.54, -3.54], "Br1": [0.13, -0.13], "Br2": [0.15, -0.15], "Br7": [0.05, -0.05], "Br3": [0.11, -0.11], "Br4": [0.03, -0.03], "Br6": [0.12, -0.12]}, "list_of_orders_from_another_structure_or_filling": [{"order": "parallel spins", "energy_meV_per_magnetic_atom": 0}, {"order": "spins opposed in none of the Fe–Fe pairs at 5.48 Å, all at 5.71 Å and none at 6.61 Å", "energy_meV_per_magnetic_atom": 1.0}, {"order": "spins opposed in all of the Fe–Fe pairs at 5.48 Å, none at 5.71 Å and none at 6.61 Å", "energy_meV_per_magnetic_atom": 5.7}, {"order": "spins opposed in none of the Fe–Fe pairs at 5.48 Å, none at 5.71 Å and half at 6.61 Å", "energy_meV_per_magnetic_atom": 6.7}, {"order": "the ground state's order (spins opposed in all of the Fe–Fe pairs at 5.48 Å, all at 5.71 Å and all at 6.61 Å)", "energy_meV_per_magnetic_atom": 21}]}, "ground_state": {"method": "r²SCAN+U+rVV10", "program": "dft", "energy_above_hull_meV_per_atom": 96}, "notes_on_the_results": {"notes": ["By their coarse meshes of k-points, the list's energies can be several meV off.", "The runs in the list of orders had another structure, spin state or filling of the orbitals than the ground state, so their energies don't measure the coupling of its spins.", "The crystal's relaxation began in space group C2/m with 12 atoms in the primitive cell, and didn't keep that symmetry.", "The magnetic order is undecided, since the lowest states are too close to rank with confidence. One of them has a net moment of 9.0 μB per formula unit, and the values are for another. Spins are opposed in all of the Fe1–Fe1 pairs at 5.29 Å and in all of the Fe2–Fe2 pairs at 5.54 Å. The spins form alternating (010) layers, 4.6 to 5.7 Å apart.", "No state is clearly lower than this one, of those found from 19 collinear starts. The list's distances and energies, per Fe, are from rougher runs with fewer k-points, on the structure to which parallel spins first relaxed. With the two compared states relaxed and with the full k-points, this state lies 0.6 meV per Fe below parallel spins. The gap depends on the order: in r²SCAN+U+rVV10 and on the same k-points, another state, with a net moment of 9.0 μB per formula unit, has a gap that is 0.07 eV narrower. The list leaves out further states, from +7.6 up.", "This order ends lower than in the list, after a relaxation that strains the crystal by up to 3.9% and shifts atoms by up to 0.50 Å.", "Parallel spins gain 61 meV per Fe by a distortion that changes the crystal's symmetry, to which an opposed order led, and the comparison allows for that.", "The electrons with a U may settle in several states, and this is the lowest that a search found in this cell. The orbitals with a U have less symmetry than the starting structure, and the atoms were free to follow."]}}